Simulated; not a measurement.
{"material": "amorphous SiO₂/largely crystalline HfO₂ with an oxide layer of 50% Ge and 50% La", "family": "dipole layers between amorphous silica and largely crystalline hafnia", "design": {"dopant": "Ge", "codopant": "La", "share": 50}, "added_cations_1e14_per_cm2": {"Ge": 3.63, "La": 3.63}, "method": "Learned potentials made this structure. NEP89 quenched the two films, and PET-MAD relaxed them, and then, with every mass set to 25 u, melted the middle of the stack at 5000 K, held it at 3200 K for 4.5 ps, cooled it to 1400 K in 9 ps and then to 100 K, and relaxed it. r²SCAN at 500 eV (PAW, Γ point, dipole correction) then relaxed it for up to 12 steps, towards 0.12 eV/Å. Atoms tagged 0 stayed where the potentials put them, and those tagged 2 moved as one body. The undoped stacks' and crystalline oxides' values were calculated beforehand in the DFT code, with the same PAW files. A threshold shift is the vacuum step of a blank, which is the same stack with a layer of HfO₂, less this stack's.", "check_against_measurements": "This method missed its check: for six elements, differences between mean shifts were 0.32 V off, where 0.25 was allowed and predicting no change gives 0.44. That supports a large change's direction, and not its size. The other quantities are unchecked. No measured shift was compared for Ge.", "limits": "There is no silicon channel, gate metal or fixed charge, and the layer was put at the interface by hand. The potentials have no explicit long-range electrostatics. PET-MAD's energies favour large dipoles more than r²SCAN's do, so it probably exaggerates differences between layers. The slab's free faces can set its gap. The melt's height is fixed by an assumed volume for each oxide, which the added thickness mostly repeats.", "note": "This is one small glass. Its step scatters from glass to glass by 0.6 to 1.2 V, depending on the layer, so only the mean of many is a prediction. A state's shares are as the DFT code divides it among the atoms, and another division would give other shares.", "zero_of_the_shifts": "The blank only adds HfO₂ to HfO₂, which should shift nothing, yet its vacuum step lies 0.26 ± 0.05 V from that of the stack with no layer, for an unknown cause. So the zero of these shifts is unsure by about that much, and those from the blank were mostly more negative than the measured ones.", "threshold_shift_of_all_cells_V": {"mean": -0.325, "standard_error": 0.071, "cells": 128, "mean_from_the_stack_with_no_layer": -0.06}, "r2SCAN": {"vacuum_step_hafnia_less_silica_eV": -0.765, "slab_gap_eV": 4.143, "highest_filled_state_shares": {"O": 0.94, "Si": 0.0, "Hf": 0.03, "Ge": 0.0, "La": 0.02}, "lowest_empty_state_shares": {"O": 0.52, "Si": 0.02, "Hf": 0.11, "Ge": 0.15, "La": 0.2}, "threshold_shift_V": -0.785, "largest_force_left_eV_per_angstrom": 0.316, "dopants": {"Ge": {"effective_coordination_number": 4.36, "oxygen_bond_angstrom": 1.79, "share_of_its_oxygens_on_Si": 0.2, "share_of_its_oxygens_on_Hf": 0.53}, "La": {"effective_coordination_number": 5.03, "oxygen_bond_angstrom": 2.403, "share_of_its_oxygens_on_Si": 0.3, "share_of_its_oxygens_on_Hf": 0.7}}, "Si_O_Si_bridges": 44, "oxygens_on_one_Si": 8, "O_O_bonds": 0}, "structure_from_the_learned_potentials": {"cell_angstrom": [10.5, 10.5, 29.0], "elements": "O O Si O O O O O O O Si O O O Si Si O O Si Si O O Si Si O O Si O Si Si O Si Si Si Si Si O Si Si O Si O Si O O O O O Si O O O O O O Si O O O O O O O Si O O Si O O O O O Hf O O Hf O O O O O Hf Hf Hf O Hf O O O O Hf O O O Hf O O Hf Hf O O O O O O O Hf O O O Hf Hf Hf O O O O O O O O Hf O O O Hf Hf Hf O Hf O Hf O O Hf O O O O Hf Hf Hf O O Ge O La O O O La O O O O Ge O La O Ge O Ge O La O O", "tags": "0101110100101101000010010111110001110000000001010000111101111101111110002112122122111122222122111122112112122111211221212211211212222112112212211111111111111111111111", "positions_angstrom": [[8.918, 8.432, 8.216], [3.215, 0.202, 12.269], [9.775, 1.052, 6.983], [7.863, 10.042, 9.991], [10.15, 8.62, 10.427], [5.587, 0.329, 10.911], [4.837, 8.443, 7.814], [9.973, 7.64, 14.451], [6.283, 1.078, 8.43], [0.777, 1.049, 6.395], [7.514, 7.103, 12.292], [5.702, 6.305, 5.386], [0.78, 0.348, 10.948], [4.961, 6.7, 9.815], [7.134, 6.383, 6.258], [0.451, 9.377, 11.574], [3.78, 4.45, 5.131], [2.109, 9.531, 5.27], [1.842, 8.138, 6.112], [5.511, 2.351, 7.784], [7.657, 8.478, 13.236], [2.535, 3.349, 7.085], [4.111, 5.93, 5.782], [7.82, 3.8, 10.211], [6.579, 3.515, 7.562], [8.76, 4.478, 17.432], [0.513, 1.438, 9.747], [3.87, 5.205, 11.604], [9.065, 8.969, 13.929], [8.663, 8.642, 9.801], [4.159, 5.885, 7.406], [8.142, 3.76, 7.284], [2.794, 3.078, 8.654], [10.286, 3.744, 11.76], [2.52, 4.328, 11.282], [9.084, 6.249, 14.713], [8.94, 2.442, 6.683], [2.239, 0.499, 5.968], [9.228, 8.556, 6.626], [8.087, 7.658, 5.856], [5.133, 6.892, 8.249], [8.111, 5.044, 6.259], [3.501, 2.99, 5.82], [4.367, 2.756, 8.853], [4.866, 2.257, 6.31], [0.008, 2.749, 10.477], [2.849, 6.98, 5.463], [6.374, 4.56, 10.424], [3.508, 9.333, 8.144], [3.264, 0.193, 7.25], [6.653, 6.576, 7.8], [2.259, 8.384, 7.681], [7.936, 7.499, 10.759], [1.01, 4.863, 11.72], [2.739, 2.93, 12.017], [4.224, 9.991, 11.211], [0.204, 7.961, 6.168], [2.44, 4.29, 9.637], [7.505, 2.193, 10.398], [6.062, 6.436, 12.221], [4.428, 8.672, 12.201], [9.988, 9.773, 12.872], [8.663, 4.085, 8.795], [6.816, 0.788, 9.95], [3.553, 9.661, 9.737], [8.812, 4.344, 11.37], [5.302, 5.661, 11.013], [1.925, 1.766, 9.056], [10.495, 2.631, 18.282], [9.102, 10.183, 6.374], [2.8, 1.732, 5.038], [9.939, 0.973, 8.602], [10.372, 8.074, 23.536], [5.232, 0.007, 20.057], [8.651, 5.25, 20.165], [6.872, 2.827, 23.538], [1.581, 5.288, 20.325], [1.625, 4.12, 23.91], [3.372, 1.351, 22.148], [5.087, 5.212, 20.342], [10.37, 9.326, 21.952], [3.372, 2.825, 23.536], [5.268, 1.107, 18.028], [10.267, 9.074, 19.751], [7.129, 10.411, 18.187], [8.632, 6.422, 18.337], [8.622, 1.681, 23.962], [3.372, 6.602, 22.15], [6.873, 6.601, 22.15], [8.62, 9.37, 23.91], [8.622, 5.489, 22.437], [8.698, 10.477, 20.208], [10.373, 6.604, 22.146], [1.621, 1.679, 23.96], [8.639, 1.376, 18.387], [6.871, 2.491, 18.078], [8.645, 7.883, 20.057], [10.33, 4.002, 19.855], [3.372, 8.076, 23.537], [5.122, 1.679, 23.962], [1.601, 10.39, 20.305], [9.908, 7.97, 17.918], [10.371, 1.353, 22.15], [2.088, 9.795, 14.548], [1.578, 2.513, 15.796], [5.122, 6.929, 23.962], [5.103, 6.685, 18.708], [6.871, 9.325, 21.954], [10.371, 4.076, 21.956], [10.497, 0.065, 18.219], [6.963, 9.103, 19.847], [10.159, 3.438, 16.347], [6.873, 8.074, 23.537], [5.214, 7.97, 20.263], [8.575, 2.698, 19.95], [5.118, 4.12, 23.911], [8.618, 4.121, 23.912], [2.998, 4.797, 15.501], [6.872, 1.352, 22.15], [1.594, 2.715, 20.336], [8.624, 6.929, 23.962], [5.122, 0.239, 22.437], [6.595, 5.205, 18.364], [1.641, 7.978, 19.497], [3.372, 4.076, 21.952], [3.332, 3.979, 19.893], [6.746, 3.766, 19.82], [1.621, 0.24, 22.435], [5.274, 0.079, 16.374], [5.122, 5.49, 22.438], [5.121, 9.37, 23.91], [8.62, 0.24, 22.437], [6.872, 4.074, 21.954], [3.392, 7.456, 14.37], [3.534, 9.292, 19.731], [1.62, 9.37, 23.908], [8.793, 9.686, 15.326], [9.932, 4.938, 15.039], [3.372, 9.324, 21.953], [10.372, 2.825, 23.538], [1.565, 1.372, 18.882], [1.621, 5.49, 22.438], [1.621, 6.929, 23.962], [3.274, 0.444, 18.37], [3.366, 6.506, 15.823], [1.937, 7.034, 16.818], [1.672, 1.58, 13.381], [8.019, 6.526, 15.936], [6.904, 7.732, 18.22], [8.342, 6.074, 13.267], [6.726, 4.22, 16.329], [4.699, 2.752, 16.52], [3.295, 5.62, 18.55], [2.606, 3.124, 18.122], [1.645, 8.463, 12.121], [3.044, 3.307, 16.422], [0.22, 5.488, 18.324], [0.657, 9.061, 16.264], [8.867, 2.022, 16.348], [1.694, 6.432, 18.626], [4.942, 2.747, 19.653], [2.965, 8.874, 13.273], [5.022, 6.424, 16.466], [6.517, 8.855, 16.125], [4.021, 8.31, 18.099], [10.324, 2.866, 13.097]]}, "structure_after_r2SCAN": {"cell_angstrom": [10.5, 10.5, 29.0], "elements": "O O Si O O O O O O O Si O O O Si Si O O Si Si O O Si Si O O Si O Si Si O Si Si Si Si Si O Si Si O Si O Si O O O O O Si O O O O O O Si O O O O O O O Si O O Si O O O O O Hf O O Hf O O O O O Hf Hf Hf O Hf O O O O Hf O O O Hf O O Hf Hf O O O O O O O Hf O O O Hf Hf Hf O O O O O O O O Hf O O O Hf Hf Hf O Hf O Hf O O Hf O O O O Hf Hf Hf O O Ge O La O O O La O O O O Ge O La O Ge O Ge O La O O", "tags": "0101110100101101000010010111110001110000000001010000111101111101111110002112122122111122222122111122112112122111211221212211211212222112112212211111111111111111111111", "positions_angstrom": [[8.918, 8.432, 8.216], [3.316, 0.238, 12.151], [9.775, 1.052, 6.983], [7.929, 10.088, 9.968], [10.02, 8.441, 10.536], [5.676, 0.431, 10.904], [4.837, 8.443, 7.814], [10.006, 7.997, 14.066], [6.283, 1.078, 8.43], [0.777, 1.049, 6.395], [7.465, 7.218, 12.137], [5.702, 6.305, 5.386], [0.941, 0.114, 10.643], [4.934, 6.688, 9.807], [7.134, 6.383, 6.258], [0.469, 9.315, 11.466], [3.78, 4.45, 5.131], [2.109, 9.531, 5.27], [1.842, 8.138, 6.112], [5.511, 2.351, 7.784], [7.637, 8.673, 12.928], [2.535, 3.349, 7.085], [4.111, 5.93, 5.782], [7.826, 3.823, 10.207], [6.579, 3.515, 7.562], [8.918, 4.688, 16.787], [0.511, 1.393, 9.757], [3.875, 5.2, 11.607], [9.003, 9.264, 13.642], [8.608, 8.629, 9.77], [4.159, 5.885, 7.406], [8.142, 3.76, 7.284], [2.794, 3.078, 8.654], [10.276, 3.765, 11.888], [2.536, 4.326, 11.251], [9.271, 6.56, 14.394], [8.94, 2.442, 6.683], [2.239, 0.499, 5.968], [9.228, 8.556, 6.626], [8.087, 7.658, 5.856], [5.133, 6.892, 8.249], [8.111, 5.044, 6.259], [3.501, 2.99, 5.82], [4.367, 2.756, 8.853], [4.866, 2.257, 6.31], [0.052, 2.474, 10.867], [2.849, 6.98, 5.463], [6.389, 4.581, 10.434], [3.508, 9.333, 8.144], [3.264, 0.193, 7.25], [6.653, 6.576, 7.8], [2.259, 8.384, 7.681], [7.714, 7.501, 10.55], [1.02, 4.818, 11.704], [2.787, 2.906, 11.918], [4.333, 10.066, 11.093], [0.204, 7.961, 6.168], [2.442, 4.317, 9.61], [7.56, 2.221, 10.377], [6.055, 6.448, 12.232], [4.518, 8.701, 11.958], [10.022, 10.055, 12.633], [8.663, 4.085, 8.795], [6.884, 0.825, 9.921], [3.605, 9.782, 9.67], [8.842, 4.306, 11.365], [5.295, 5.678, 11.015], [1.864, 1.837, 9.048], [10.652, 2.934, 17.633], [9.102, 10.183, 6.374], [2.8, 1.732, 5.038], [9.939, 0.973, 8.602], [10.514, 8.401, 22.972], [5.35, 0.33, 19.537], [8.761, 5.512, 19.617], [7.014, 3.153, 22.974], [1.738, 5.615, 19.776], [1.767, 4.447, 23.346], [3.514, 1.678, 21.585], [5.241, 5.51, 19.792], [10.512, 9.653, 21.388], [3.514, 3.152, 22.972], [5.404, 1.417, 17.526], [10.367, 9.379, 19.261], [7.199, 10.722, 17.662], [8.754, 6.648, 17.775], [8.764, 2.008, 23.399], [3.514, 6.929, 21.587], [7.015, 6.928, 21.586], [8.763, 9.696, 23.346], [8.764, 5.816, 21.874], [8.825, 10.789, 19.649], [10.515, 6.931, 21.583], [1.763, 2.006, 23.397], [8.763, 1.673, 17.766], [7.003, 2.794, 17.543], [8.756, 8.201, 19.598], [10.463, 4.266, 19.269], [3.514, 8.402, 22.974], [5.264, 2.006, 23.398], [1.736, 10.724, 19.761], [10.018, 8.242, 17.483], [10.514, 1.679, 21.586], [2.191, 9.923, 14.294], [1.778, 2.655, 15.304], [5.265, 7.256, 23.398], [5.294, 6.955, 18.22], [7.013, 9.652, 21.39], [10.513, 4.403, 21.392], [10.623, 0.362, 17.697], [7.098, 9.406, 19.305], [10.298, 3.625, 15.613], [7.016, 8.401, 22.973], [5.318, 8.282, 19.743], [8.753, 2.988, 19.355], [5.26, 4.447, 23.347], [8.761, 4.448, 23.348], [3.008, 5.078, 15.066], [7.014, 1.679, 21.587], [1.706, 3.039, 19.765], [8.766, 7.256, 23.399], [5.264, 0.566, 21.874], [6.792, 5.496, 17.844], [1.804, 8.313, 18.972], [3.514, 4.402, 21.388], [3.488, 4.281, 19.336], [6.929, 4.061, 19.273], [1.763, 0.566, 21.871], [5.322, 0.447, 15.836], [5.264, 5.816, 21.874], [5.263, 9.696, 23.347], [8.763, 0.567, 21.873], [7.014, 4.401, 21.39], [3.722, 7.718, 14.139], [3.673, 9.596, 19.164], [1.762, 9.697, 23.344], [8.665, 9.97, 15.004], [10.325, 5.432, 14.688], [3.514, 9.651, 21.389], [10.514, 3.152, 22.974], [1.693, 1.678, 18.32], [1.763, 5.817, 21.874], [1.763, 7.256, 23.399], [3.404, 0.751, 17.839], [3.484, 6.715, 15.527], [2.044, 7.33, 16.395], [1.594, 1.501, 13.116], [8.183, 6.823, 15.579], [7.045, 8.015, 17.726], [8.457, 6.267, 13.002], [6.848, 4.471, 15.767], [4.853, 3.077, 15.989], [3.435, 5.952, 18.028], [2.756, 3.438, 17.59], [1.676, 8.45, 12.046], [3.19, 3.557, 15.898], [0.305, 5.81, 17.857], [0.678, 9.323, 15.899], [8.948, 2.244, 15.771], [1.803, 6.724, 18.172], [5.088, 3.064, 19.101], [3.071, 8.966, 13.057], [5.17, 6.561, 16.047], [6.354, 9.102, 15.666], [4.286, 8.646, 17.506], [10.251, 3.13, 13.378]]}, "run_times": ["melt and quench of 2 cells with the learned potential PET-MAD, 64 runs (166 atoms): 2,904 to 7,029 s each on 4 vCPUs (AMD EPYC, Intel Xeon).", "r²SCAN relaxation, 128 runs (166 atoms): 100 to 1,535 s each on 16 vCPUs (AMD EPYC, Intel Xeon).", "HSE06 single point, 4 runs (166 atoms): 404 to 807 s each on 16 vCPUs (AMD EPYC, Intel Xeon)."]}